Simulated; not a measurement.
{"formula": "Cu3GeF8", "space_group": "C222", "property": "electric field gradients and quadrupole couplings", "method": {"name": "r²SCAN+U (U = 3 eV on Cu)", "program": "dft", "known_error": "In our tests on 74 crystals, none a known magnet or with a U, 83 quadrupole couplings lay typically 10% from the measured ones, but small ones can be far off, and in four salts with nearly degenerate d orbitals Fe's Mössbauer splittings were mostly 1.6 to 3 times too large."}, "notes": ["The gradients are for atoms at rest. Vzz is the tensor's principal value of largest size. A coupling is the size of eQVzz/h, for the isotope's tabulated quadrupole moment Q (Stone, IAEA, INDC(NDS)-0833, 2021). A site's number counts its element's sites in the structure's order.", "The gradients are those of the magnetic state, whose order, uneven filling of the orbitals or slight distortion can give a site a gradient or an asymmetry that the structure's symmetry forbids. Where it makes a site's atoms differ, the largest is given. An NQR line leaves out the hyperfine field of that order, which would split it.", "The remaining notes are on the crystal's structure and ground state.", "r²SCAN+U can choose the wrong magnetic order, or give one to a crystal that really has none."], "caution": "Some of these results are doubtful; see the notes after them.", "values": {"sites": {"Cu1": {"Vzz_1e21_V_per_m2": 9.99, "asymmetry": 0.31, "Vzz_axis": "along b (towards a neighbouring F)", "isotope": "63Cu", "quadrupole_coupling_size_MHz": 53.1, "highest_NQR_line_MHz": 27.0}, "Cu2": {"Vzz_1e21_V_per_m2": 1.87, "asymmetry": 0.04, "Vzz_axis": "at 77° to its shortest bond (to F)", "isotope": "63Cu", "quadrupole_coupling_size_MHz": 9.96, "highest_NQR_line_MHz": 4.98}, "Ge": {"Vzz_1e21_V_per_m2": 2.61, "asymmetry": 0.61, "isotope": "73Ge", "quadrupole_coupling_size_MHz": 12.4, "highest_NQR_line_MHz": 2.0}, "F1": {"Vzz_1e21_V_per_m2": -10.4, "asymmetry": 0.02}, "F2": {"Vzz_1e21_V_per_m2": 11.1, "asymmetry": 0.9}, "F3": {"Vzz_1e21_V_per_m2": 12.2, "asymmetry": 0.15}}}, "structure": {"cell": {"a": 5.324, "b": 9.936, "c": 6.221}, "sites": [["Cu", "2a", 0, 0, 0], ["Cu", "4k", 0.25, 0.25, 0.7666], ["Ge", "2d", 0, 0, 0.5], ["F", "4g", 0, 0.1913, 0], ["F", "4h", 0, 0.1841, 0.5], ["F", "8l", 0.2354, 0.0064, 0.7071]], "relaxed_in": "r²SCAN+U (U = 3 eV on Cu)", "starting_structure": "a calculated one from the Alexandria database"}, "ground_state": {"method": "r²SCAN+U", "program": "dft", "energy_above_hull_meV_per_atom": 116, "magnetic_order": "ferromagnetic"}, "notes_on_the_results": {"notes": ["By Löwdin's projections, Cu1's d orbitals hold 9.45 electrons, and dxy + dx²−y² − (dxz + dyz)/2 − dz² is +0.51, with z along the axis of Vzz; Cu2's d orbitals hold 9.81 electrons, and dxy + dx²−y² − (dxz + dyz)/2 − dz² is −0.12, with z along the axis of Vzz. These counts move charge from anions to cations, so they compare only between sites with like neighbours, and to about 0.03 electron. A positive imbalance makes Vzz more positive, but uneven p orbitals, which aren't counted, often outweigh it.", "At Ge, F1, F2 and F3, a coarser mesh of k-points may change the gradient by up to a quarter, or by 0.04 × 10²¹ V/m² where it is small.", "Where the asymmetry is near 1, Vzz's sign and axis say little.", "The remaining notes are on the crystal's structure and ground state.", "The lowest calculated mixture of competing phases rests on the fitted energy of Cu, with which that metal's compounds are usually off by 0.1 eV for each of its atoms, and seldom by over 0.3. Alloys and other metal-rich compounds of Cu are left out in r²SCAN+U, and one of them might lower the mixture.", "The electrons with a U may settle in several states, and this is the lowest that a search found in this cell.", "The ground state's Fermi level lies about 0.2 eV below a gap of about 1.1 eV, with 1 hole between them for every 12 atoms.", "The crystal comes out as a metal with its U, which suits insulators: a U favours moments, and an order of charges or orbitals that would open a gap can be missed."]}, "run_times": {"this_property": ["r²SCAN+U single point with electric field gradients, 2 runs (12 atoms, spin-polarised): 67 s (576 k-points) and 1.9 min (1,152 k-points) on 16 vCPUs (AMD EPYC).", "r²SCAN+U single point (12 atoms, 576 k-points, spin-polarised): 91 s on 16 vCPUs (AMD EPYC).", "Together these used 72 vCPU-minutes."]}}